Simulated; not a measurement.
{"formula": "Zn4B6O12S", "space_group": "I-43m", "property": "dielectric response", "method": {"name": "r²SCAN perturbation theory, at 0 K", "program": "dft", "known_error": "In our tests against measurements, in r²SCAN, electronic permittivities of main-group and closed-shell compounds were typically 4% too high (65 crystals), and static ones under 20 were 4% off (85, mostly measured at room temperature)."}, "notes": ["The indices and the reflectance, at normal incidence, hold well below the gap and above the vibrations, and the polarisability is by Clausius and Mossotti's relation.", "Tensors have x along a and y in the plane of a and b, and a Born tensor is that of the atom at its site's listed position, with a row for each direction of the field.", "The listed frequencies are harmonic, at Γ and transverse, with each degenerate set given once. Stability away from Γ wasn't calculated.", "The static permittivity is for a cell that keeps its shape, so it leaves out any part from a piezoelectric strain.", "The remaining notes are on the crystal's structure and ground state.", "The gap in r²SCAN is typically 20 to 30% too narrow, by our tests."], "structure": {"cell": {"a": 7.622}, "sites": [["Zn", "8c", 0.1711, 0.1711, 0.1711], ["B", "12d", 0.25, 0.5, 0], ["O", "24g", 0.1429, 0.1429, 0.425], ["S", "2a", 0, 0, 0]], "relaxed_in": "r²SCAN", "starting_structure": "a measured one from the Crystallography Open Database"}, "values": {"static_permittivity": 7.4, "electronic_permittivity": 3.26, "ionic_permittivity": 4.14, "refractive_index": 1.81, "principal_refractive_indices": [1.806, 1.806, 1.806], "birefringence": 0.0, "reflectance_below_the_gap": 0.082, "electronic_polarisability_Å3_per_formula_unit": 22.7, "static_permittivity_tensor": [[7.4, 0, 0], [0, 7.4, 0], [0, 0, 7.4]], "electronic_permittivity_tensor": [[3.26, 0, 0], [0, 3.26, 0], [0, 0, 3.26]], "born_charges_e": [{"site": "Zn", "mean": 2.07, "tensor": [[2.07, 0.08, 0.08], [0.08, 2.07, 0.08], [0.08, 0.08, 2.07]]}, {"site": "B", "mean": 2.59, "tensor": [[2.6, 0, 0], [0, 2.58, -0.11], [0, 0.11, 2.58]]}, {"site": "O", "mean": -1.88, "tensor": [[-1.89, 0.7, 0], [0.7, -1.89, 0], [0.04, 0.04, -1.87]]}, {"site": "S", "mean": -1.2}], "infrared_active_frequencies_cm-1": [146, 186, 275, 349, 457, 635, 706, 882, 1013, 1048], "permittivity_that_each_adds": [0.01, 1.76, 0.24, 0.21, 0.01, 0.06, 0.36, 1.25, 0.02, 0.22], "other_optical_frequencies_cm-1": [144, 186, 217, 293, 397, 408, 419, 451, 665, 705, 711, 790, 821, 861, 897, 1071, 1077], "highest_polar_longitudinal_frequency_cm-1": 1150}, "ground_state": {"method": "r²SCAN", "program": "dft", "energy_above_hull_meV_per_atom": 0, "magnetic_order": "none"}, "notes_on_the_results": {"notes": ["Of the 4.14 that the ions add to the mean permittivity, 1.76 comes from the vibration at 186 cm⁻¹ (kinetic energy 68% O and 25% Zn), 1.25 from that at 882 cm⁻¹ (51% O and 49% B) and 0.36 from that at 706 cm⁻¹ (69% O and 30% B). The polar vibrations' mean frequency, weighted by what each adds and taken over inverse squares, is 265 cm⁻¹.", "The lowest optical vibration's kinetic energy is 81% Zn and 15% O, and the highest one's 56% O and 44% B."]}, "run_times": {"this_property": ["r²SCAN DFPT Γ-point phonons, permittivity and Born charges with their ground state (23 atoms, 4×4×4 k-mesh): 2.5 min on 16 vCPUs (AMD EPYC)."]}}